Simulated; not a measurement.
{"formula": "Eu5Sn3H", "space_group": "I4/mcm", "property": "orbital make-up of the electronic states", "method": {"name": "r²SCAN, with Löwdin's projections of the states", "program": "our DFT code", "known_error": "In our tests on 61 crystals, our DFT code and VASP agreed within 0.05 eV on a centre and 1 point on a share nine times in ten, but another choice of orbitals often changes a share by 10 to 60% of itself, and typically moves a centre by 0.1 eV, or by 0.3 for an early metal's d and 0.7 for a metal's p."}, "notes": ["Our DFT code projects the states on free atoms' orbitals, made orthogonal by Löwdin's method, and our own script averages over energy, so counts and shares are approximate.", "A shell's centre is the mean energy of the middle 80% of its filled states, over all its element's atoms, and its marks are the means around their 10% and 90% points. Its count includes its share of the bonds, so a formally empty shell has one too.", "Energies are from the Fermi level, and states are counted down to −12 eV, or −17 for Eu 5d, Sn 5s and Sn 5p. A shell may have gaps between its marks, so its centre is a mean and needn't be a level. Weight in a distant band can pull a mark far out, and the centre too.", "Densities of states are of both spins, and are converged to about 5%, except beside narrow peaks and in dips. Those at the Fermi level are averaged over about 0.1 eV, so beside a steep edge they take in its tail.", "The rest of the states lies in shells that aren't named, such as most elements' outer s, or in no orbital, as between the atoms. Most metals' empty p shells aren't projected on, so their neighbours' counts and shares take in part of that weight.", "The d shell of Eu is wide enough to take in part of the neighbours' states, so its weight in the filled states and at the Fermi level can be too high.", "These states are calculated without spin–orbit coupling, which would split Eu 4f and Sn 5p.", "The remaining notes are on the crystal's structure and ground state.", "r²SCAN can make the volume of a compound of divalent Eu 5% too small.", "r²SCAN can choose the wrong magnetic order in a metal."], "caution": "The crystal's structure or ground state is in some doubt; see the notes after the results.", "structure": {"cell": {"a": 8.41, "c": 15.192}, "sites": [["Eu", "4c", 0, 0, 0], ["Eu", "16l", 0.1644, 0.6644, 0.1519], ["Sn", "4a", 0, 0, 0.25], ["Sn", "8h", 0.3766, 0.8766, 0], ["H", "4b", 0, 0.5, 0.25]], "relaxed_in": "r²SCAN", "starting_structure": "a calculated one from the Materials Project"}, "values": {"filled_shells": {"Eu 5d": {"electrons_per_atom": 1.4, "centre_eV": -2.08, "lower_mark_eV": -6.5, "upper_mark_eV": -0.4}, "Eu 4f": {"electrons_per_atom": 6.8, "centre_eV": -0.31, "lower_mark_eV": -0.5, "upper_mark_eV": -0.2}, "Sn 5s": {"electrons_per_atom": 1.3, "centre_eV": -6.8, "lower_mark_eV": -8.0, "upper_mark_eV": -5.3}, "Sn 5p": {"electrons_per_atom": 3.0, "centre_eV": -1.39, "lower_mark_eV": -2.9, "upper_mark_eV": -0.5}, "H 1s": {"electrons_per_atom": 1.2, "centre_eV": -4.19, "lower_mark_eV": -4.5, "upper_mark_eV": -2.7}}, "states_at_the_fermi_level_per_eV_per_atom": 1.14, "mean_states_per_eV_per_atom_in_ranges_from_the_fermi_level": {"−1.5 to 0 eV": 3.25, "−0.3 to 0 eV": 6.59, "0 to 0.3 eV": 0.37, "0 to 1.5 eV": 0.55}, "shares_at_the_fermi_level_percent": {"Eu 4f": 64, "Sn 5p": 18, "Eu 5d": 16, "the rest": 2}, "states_at_the_fermi_level_per_eV_per_atom_of_its_element": {"Eu 5d": 0.33, "Eu 4f": 1.32, "Sn 5s": 0.005, "Sn 5p": 0.61, "H 1s": 0.01}}, "ground_state": {"method": "r²SCAN", "program": "our DFT code", "energy_above_hull_meV_per_atom": 0, "magnetic_order": "antiferromagnetic"}, "notes_on_the_results": {"notes": ["Within 1.5 eV of the Fermi level the density of states, per eV and atom and averaged over about 0.1 eV, is highest (13.03) at −0.30 eV. It stays above half of that from −0.42 to −0.18 eV. Within 1.5 eV of the Fermi level it is lowest (0.012) at +0.30 eV.", "The remaining notes are on the crystal's structure and ground state.", "In its magnetic order, a distortion shifts atoms by up to 0.06 Å, which is averaged out in the structure that is given.", "r²SCAN puts europium's filled 4f states too high, which often closes a gap. In that functional the crystal's electrons nearly fill whole bands, so the real one may well be a semiconductor.", "Spin–orbit coupling takes the ground state's density of states at the Fermi level from 1.14 to 2.15 per eV per atom. So large a change may come from a sharp peak, and is then unreliable."]}, "run_times": {"this_property": ["Our DFT code, r²SCAN single point with density of states (36 atoms, 75 k-points, 320-point k-mesh for the density of states, spin-polarised): 14 min on 16 vCPUs (AMD EPYC)."]}}